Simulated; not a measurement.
{"material": "amorphous Lu₀.₈Sc₀.₂O₁.₅ on GaN", "family": "amorphous insulators on GaN and silicon carbide", "design": {"channel": "GaN", "host": "Lu", "guest": "Sc", "share": 0.2, "nitrogen": 0}, "what": "one cell of amorphous Lu₀.₈Sc₀.₂O₁.₅", "formula": "Lu32Sc8O60", "method": "Quenched from the melt with the learned potential PET-MAD, which also gave the vibrations, and relaxed with its cell in r²SCAN (our DFT code). The gap with vibrations is from one snapshot, so its difference from the gap at rest is noisy. A gap is at Γ. It passes over one filled level for every 20 anions, and up to as many empty ones that are spread over fewer than ten atoms. The optical permittivity is from r²SCAN in VASP.", "check_against_measurements": {"summary": "Barriers for holes were compared with 18 photoemission values from three groups, mostly of simple oxides on GaN. A change of insulator within one group's values was 0.63 eV off, against 1.03 eV for predicting no change, but among the metal oxides alone it was hardly better than predicting no change. Barriers for electrons failed the same check (1.6 eV off, no better than no change), and oxynitrides, the interface's own dipole and the other properties are unchecked.", "properties": {"barrier for holes": {"bar": "missed, with an error in a change of 0.63 eV, where 0.5 was allowed and predicting no change gives 1.03", "least_change_taken_as_resolved": "0.65 eV"}}, "failed": {"barrier for electrons": "an error in a change of 1.63 eV, against a bar of 0.50 and 1.60 for predicting no change"}}, "known_limit": "Against 12 measured cases on GaN and SiC, ten of this method's conduction edges were within about 0.8 eV, as often high as low. MgO's was about 3 eV too low, and that of an oxide of Al and Ti 1.5 eV too high. So a change in the barrier for electrons between insulators was no better than predicting none.", "caveats": ["By our own rule, a cell is partly crystallised if its cations' strongest Bragg peak is over half a perfect crystal's. Glassy ones have 0.15 to 0.4 of it, and some lie between.", "The hybrid's gaps of these glasses can miss those of real films by about 2 eV either way. Silica's is 9.9 eV against a measured 8.9 (Afanas'ev and Stesmans, 2000), and MgO's barriers on GaN are 2.3 eV for holes and 0.1 for electrons, against a measured 1.2 and 2.8 (Supardan and colleagues, 2019)."], "quench_ps": 14.4, "partly_crystallised": false, "density_g_cm3": 8.337, "optical_permittivity_zz": 3.805, "gap_ev": {"r2scan": 3.987, "hse06": 5.179, "dielectric_dependent_pbe0": 6.032, "dielectric_dependent_pbe0_with_vibrations": 5.845}, "cations": {"Lu": {"anions_around": 6.062, "median_bond_angstrom": 2.232}, "Sc": {"anions_around": 5.75, "median_bond_angstrom": 2.095}}, "largest_force_left_ev_angstrom": 0.029, "structure_from_learned_potential": {"lattice_angstrom": [[11.191, 0.0, 0.0], [0.0, 11.191, 0.0], [0.0, 0.0, 11.191]], "sites_fractional": [["Lu", 0.9957, 0.6705, 0.4189], ["O", 0.9292, 0.8409, 0.3339], ["O", 0.3863, 0.4252, 0.9317], ["Sc", 0.8071, 0.9801, 0.3577], ["Lu", 0.8257, 0.7963, 0.6479], ["Lu", 0.7549, 0.5849, 0.9095], ["Lu", 0.0673, 0.1336, 0.176], ["Lu", 0.4004, 0.8773, 0.6588], ["O", 0.8575, 0.4723, 0.7894], ["O", 0.9852, 0.2104, 0.8371], ["O", 0.9503, 0.0635, 0.488], ["Lu", 0.0784, 0.9321, 0.4364], ["O", 0.1738, 0.7428, 0.3874], ["Sc", 0.3351, 0.5343, 0.0672], ["O", 0.3692, 0.5053, 0.644], ["Lu", 0.3088, 0.2512, 0.9704], ["Lu", 0.2465, 0.7858, 0.2129], ["O", 0.1821, 0.8419, 0.0411], ["Lu", 0.3837, 0.3513, 0.2716], ["Sc", 0.9561, 0.1475, 0.6651], ["O", 0.4839, 0.1978, 0.9847], ["O", 0.2659, 0.2729, 0.7864], ["Sc", 0.1681, 0.359, 0.4696], ["O", 0.2756, 0.9356, 0.8067], ["Sc", 0.1272, 0.8511, 0.7004], ["Lu", 0.2286, 0.1429, 0.6545], ["O", 0.0053, 0.8056, 0.5762], ["O", 0.4112, 0.8622, 0.297], ["Lu", 0.5543, 0.7858, 0.16], ["Lu", 0.1225, 0.9938, 0.9212], ["Lu", 0.6206, 0.8701, 0.8701], ["O", 0.7799, 0.2951, 0.9455], ["Sc", 0.9444, 0.4869, 0.6323], ["O", 0.4901, 0.9833, 0.5052], ["Lu", 0.571, 0.8296, 0.422], ["Lu", 0.3471, 0.8058, 0.9395], ["O", 0.0745, 0.303, 0.3266], ["Lu", 0.573, 0.3693, 0.0077], ["O", 0.4498, 0.1593, 0.271], ["O", 0.9611, 0.0209, 0.0232], ["Lu", 0.7103, 0.3441, 0.7208], ["O", 0.6965, 0.7444, 0.0333], ["O", 0.729, 0.8912, 0.5172], ["O", 0.6605, 0.6673, 0.311], ["O", 0.7812, 0.1521, 0.719], ["Lu", 0.6991, 0.508, 0.4313], ["Lu", 0.8081, 0.6364, 0.1798], ["O", 0.6542, 0.9339, 0.2626], ["O", 0.2506, 0.736, 0.6599], ["O", 0.6526, 0.2354, 0.1479], ["O", 0.0785, 0.032, 0.7218], ["O", 0.5436, 0.9776, 0.7423], ["Lu", 0.2627, 0.472, 0.7968], ["O", 0.1679, 0.6021, 0.1378], ["O", 0.4893, 0.9053, 0.0242], ["Lu", 0.6238, 0.2293, 0.3316], ["Lu", 0.822, 0.1155, 0.9029], ["O", 0.9117, 0.6724, 0.0191], ["O", 0.0815, 0.254, 0.5893], ["O", 0.0004, 0.3427, 0.0848], ["O", 0.7034, 0.7022, 0.7643], ["O", 0.0336, 0.8148, 0.8529], ["O", 0.6122, 0.4751, 0.8461], ["O", 0.4777, 0.4536, 0.1497], ["O", 0.5651, 0.238, 0.6446], ["O", 0.5366, 0.3831, 0.3939], ["Lu", 0.287, 0.6321, 0.5099], ["O", 0.8485, 0.6101, 0.5386], ["Lu", 0.3518, 0.0333, 0.3809], ["Lu", 0.8182, 0.3217, 0.1465], ["O", 0.6209, 0.4754, 0.5986], ["Lu", 0.5353, 0.608, 0.7098], ["O", 0.886, 0.1428, 0.248], ["Lu", 0.6404, 0.0668, 0.6098], ["O", 0.9507, 0.552, 0.2742], ["O", 0.2762, 0.6284, 0.9116], ["O", 0.2495, 0.3679, 0.1327], ["Lu", 0.4562, 0.3576, 0.5613], ["O", 0.7737, 0.3611, 0.3315], ["O", 0.4714, 0.7592, 0.8059], ["Lu", 0.5609, 0.0703, 0.099], ["O", 0.0967, 0.5235, 0.5348], ["O", 0.3109, 0.2379, 0.4965], ["O", 0.8101, 0.9135, 0.8059], ["O", 0.4729, 0.719, 0.5459], ["Sc", 0.9632, 0.3661, 0.9046], ["O", 0.0823, 0.4932, 0.8553], ["O", 0.286, 0.4693, 0.386], ["Lu", 0.0949, 0.6641, 0.9624], ["O", 0.7405, 0.4899, 0.0848], ["O", 0.392, 0.7013, 0.1131], ["Lu", 0.8688, 0.8595, 0.9786], ["O", 0.1726, 0.0093, 0.2872], ["O", 0.7081, 0.9992, 0.9992], ["O", 0.1936, 0.1203, 0.0366], ["Sc", 0.0953, 0.4468, 0.1998], ["O", 0.2423, 0.9741, 0.5444], ["O", 0.8518, 0.3493, 0.5757], ["Lu", 0.9038, 0.2405, 0.4173], ["O", 0.7301, 0.1291, 0.442]]}, "structure_after_r2scan": {"lattice_angstrom": [[11.417, 0.057, -0.377], [0.057, 10.873, -0.19], [-0.377, -0.19, 11.118]], "sites_fractional": [["Lu", 0.0204, 0.6355, 0.4501], ["O", 0.8917, 0.8493, 0.269], ["O", 0.3811, 0.4374, 0.9165], ["Sc", 0.7955, 0.9717, 0.381], ["Lu", 0.8428, 0.7891, 0.6773], ["Lu", 0.7591, 0.5983, 0.9289], ["Lu", 0.0707, 0.1477, 0.1693], ["Lu", 0.4038, 0.8784, 0.6579], ["O", 0.8602, 0.4824, 0.8165], ["O", 0.9942, 0.1883, 0.845], ["O", 0.9445, 0.0522, 0.4695], ["Lu", 0.0783, 0.9257, 0.4132], ["O", 0.1652, 0.7349, 0.3709], ["Sc", 0.3211, 0.5429, 0.0518], ["O", 0.3757, 0.5011, 0.626], ["Lu", 0.3031, 0.2588, 0.9526], ["Lu", 0.2313, 0.7942, 0.1994], ["O", 0.1599, 0.8442, 0.0083], ["Lu", 0.3862, 0.3592, 0.2606], ["Sc", 0.9507, 0.1498, 0.6629], ["O", 0.4739, 0.2085, 0.9893], ["O", 0.2642, 0.2767, 0.7639], ["Sc", 0.1799, 0.3472, 0.4737], ["O", 0.2692, 0.9453, 0.7898], ["Sc", 0.1256, 0.8334, 0.6798], ["Lu", 0.2208, 0.1241, 0.6492], ["O", 0.0017, 0.8098, 0.5416], ["O", 0.4032, 0.8464, 0.3057], ["Lu", 0.5431, 0.7825, 0.162], ["Lu", 0.1039, 0.0098, 0.9079], ["Lu", 0.6279, 0.8681, 0.8815], ["O", 0.7933, 0.2932, 0.9457], ["Sc", 0.9608, 0.4867, 0.6736], ["O", 0.4858, 0.9854, 0.5102], ["Lu", 0.5705, 0.8275, 0.4273], ["Lu", 0.3377, 0.8146, 0.9293], ["O", 0.0848, 0.2976, 0.3251], ["Lu", 0.5647, 0.3844, 0.0126], ["O", 0.4531, 0.164, 0.2691], ["O", 0.9672, 0.0289, 0.0336], ["Lu", 0.7231, 0.3434, 0.7388], ["O", 0.6914, 0.7532, 0.0527], ["O", 0.7332, 0.8875, 0.5294], ["O", 0.6643, 0.6723, 0.3257], ["O", 0.788, 0.1405, 0.7209], ["Lu", 0.7039, 0.5183, 0.4486], ["Lu", 0.8176, 0.6502, 0.2066], ["O", 0.6356, 0.9398, 0.2705], ["O", 0.2572, 0.7314, 0.6323], ["O", 0.6517, 0.2529, 0.1492], ["O", 0.0668, 0.0142, 0.7053], ["O", 0.5521, 0.974, 0.7467], ["Lu", 0.2548, 0.4826, 0.7675], ["O", 0.1616, 0.6084, 0.1235], ["O", 0.4871, 0.9097, 0.0245], ["Lu", 0.6315, 0.2402, 0.3336], ["Lu", 0.8248, 0.1, 0.9055], ["O", 0.9115, 0.6942, 0.037], ["O", 0.0827, 0.2307, 0.5662], ["O", 0.0046, 0.346, 0.0922], ["O", 0.7005, 0.7047, 0.7695], ["O", 0.0132, 0.7369, 0.7716], ["O", 0.6163, 0.4791, 0.8559], ["O", 0.4693, 0.4756, 0.1488], ["O", 0.5724, 0.2366, 0.6693], ["O", 0.5331, 0.3909, 0.3979], ["Lu", 0.3138, 0.6359, 0.4848], ["O", 0.863, 0.5995, 0.5547], ["Lu", 0.3521, 0.0368, 0.3775], ["Lu", 0.8224, 0.3309, 0.1511], ["O", 0.6329, 0.469, 0.609], ["Lu", 0.541, 0.6033, 0.7171], ["O", 0.893, 0.1612, 0.2397], ["Lu", 0.6406, 0.0636, 0.6162], ["O", 0.9623, 0.5475, 0.2836], ["O", 0.2532, 0.6375, 0.8928], ["O", 0.2503, 0.374, 0.1167], ["Lu", 0.4666, 0.3445, 0.5652], ["O", 0.78, 0.3716, 0.3487], ["O", 0.4664, 0.7578, 0.8093], ["Lu", 0.5545, 0.0794, 0.1044], ["O", 0.1093, 0.5029, 0.5647], ["O", 0.3185, 0.2255, 0.4934], ["O", 0.819, 0.9063, 0.8385], ["O", 0.483, 0.7158, 0.5471], ["Sc", 0.9683, 0.3544, 0.9142], ["O", 0.0807, 0.4691, 0.8352], ["O", 0.262, 0.4698, 0.362], ["Lu", 0.0742, 0.6676, 0.9446], ["O", 0.7402, 0.502, 0.0964], ["O", 0.3748, 0.7154, 0.0994], ["Lu", 0.8518, 0.8863, 0.0777], ["O", 0.175, 0.9962, 0.267], ["O", 0.7077, 0.0131, 0.0187], ["O", 0.1917, 0.1298, 0.0253], ["Sc", 0.1108, 0.457, 0.2087], ["O", 0.2396, 0.968, 0.5237], ["O", 0.8794, 0.3322, 0.6143], ["Lu", 0.9202, 0.2415, 0.4175], ["O", 0.7292, 0.1334, 0.4514]]}, "run_times": ["r²SCAN and HSE06 on the channel's crystal in our DFT code (4 atoms): 11 s on 16 vCPUs (Intel Xeon).", "melt, quench and vibrations of the glass with PET-MAD, 6 runs (100 atoms): 2,195 to 3,966 s each on 4 vCPUs (AMD EPYC).", "r²SCAN relaxation of the glass in our DFT code, 6 runs (100 atoms): 201 to 616 s each on 16 vCPUs (AMD EPYC, Intel Xeon).", "levels of the glass in our DFT code, once with HSE06 and twice with dielectric-dependent PBE0, 6 runs (100 atoms): 675 to 823 s each on 16 vCPUs (Intel Xeon).", "melt and quench of the insulator on the channel with PET-MAD, 10 runs (277 atoms): 797 to 1,746 s each on 16 vCPUs (AMD EPYC, Intel Xeon).", "r²SCAN relaxation of the stack in our DFT code, 10 runs (367 atoms): 353 to 829 s each on 16 vCPUs (AMD EPYC, Intel Xeon)."]}